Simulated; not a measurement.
{"formula": "LaRh2GaP", "space_group": "P4/nmm", "property": "orbital make-up of the electronic states", "method": {"name": "r²SCAN, with Löwdin's projections of the states", "program": "our DFT code", "known_error": "In our tests on 61 crystals, our DFT code and VASP agreed within 0.05 eV on a centre and 1 point on a share nine times in ten, but another choice of orbitals often changes a share by 10 to 60% of itself, and typically moves a centre by 0.1 eV, or by 0.3 for an early metal's d and 0.7 for a metal's p."}, "notes": ["Our DFT code projects the states on free atoms' orbitals, made orthogonal by Löwdin's method, and our own script averages over energy, so counts and shares are approximate.", "A shell's centre is the mean energy of the middle 80% of its filled states, over all its element's atoms, and its marks are the means around their 10% and 90% points. Its count includes its share of the bonds, so a formally empty shell has one too.", "Energies are from the Fermi level, and states are counted down to −12 eV, or −17 for La 5d, Ga 4s, Ga 4p and P 3p. A shell may have gaps between its marks, so its centre is a mean and needn't be a level. Weight in a distant band can pull a mark far out, and the centre too.", "Densities of states are of both spins, and are converged to about 5%, except beside narrow peaks and in dips. Those at the Fermi level are averaged over about 0.1 eV, so beside a steep edge they take in its tail.", "The rest of the states lies in shells that aren't named, such as most elements' outer s, or in no orbital, as between the atoms. Most metals' empty p shells aren't projected on, so their neighbours' counts and shares take in part of that weight.", "The d shell of La is wide enough to take in part of the neighbours' states, so its weight in the filled states and at the Fermi level can be too high.", "The f shell of La is empty in the free atom, so its count is mixed in from other states, and its weight in the filled states and at the Fermi level depends much on the projection."], "values": {"filled_shells": {"La 5d": {"electrons_per_atom": 2.1, "centre_eV": -2.94, "lower_mark_eV": null, "upper_mark_eV": -0.3}, "La 4f": {"electrons_per_atom": 0.2, "centre_eV": -2.08, "lower_mark_eV": -5.2, "upper_mark_eV": -0.2}, "Rh 4d": {"electrons_per_atom": 8.3, "centre_eV": -2.96, "lower_mark_eV": -5.4, "upper_mark_eV": -1.3}, "Ga 4s": {"electrons_per_atom": 1.1, "centre_eV": -6.69, "lower_mark_eV": -8.9, "upper_mark_eV": -2.1}, "Ga 4p": {"electrons_per_atom": 2.0, "centre_eV": -3.19, "lower_mark_eV": null, "upper_mark_eV": -0.3}, "P 3p": {"electrons_per_atom": 3.5, "centre_eV": -4.75, "lower_mark_eV": -6.2, "upper_mark_eV": -1.3}}, "states_at_the_fermi_level_per_eV_per_atom": 0.68, "mean_states_per_eV_per_atom_in_ranges_from_the_fermi_level": {"−1.5 to 0 eV": 0.5, "−0.3 to 0 eV": 0.78, "0 to 0.3 eV": 0.72, "0 to 1.5 eV": 0.51}, "shares_at_the_fermi_level_percent": {"Rh 4d": 37, "La 5d": 21, "Ga 4p": 19, "P 3p": 12, "La 4f": 3, "Ga 4s": 1, "the rest": 6}, "states_at_the_fermi_level_per_eV_per_atom_of_its_element": {"La 5d": 0.73, "La 4f": 0.091, "Rh 4d": 0.64, "Ga 4s": 0.046, "Ga 4p": 0.65, "P 3p": 0.42}}, "structure": {"origin_choice": 2, "cell": {"a": 4.119, "c": 10.382}, "sites": [["La", "2c", 0.25, 0.25, 0.2481], ["Rh", "2a", 0.75, 0.25, 0], ["Rh", "2c", 0.25, 0.25, 0.6485], ["Ga", "2b", 0.75, 0.25, 0.5], ["P", "2c", 0.25, 0.25, 0.8731]], "relaxed_in": "r²SCAN", "starting_structure": "a calculated one from the Open Quantum Materials Database"}, "ground_state": {"method": "r²SCAN", "program": "our DFT code", "energy_above_hull_meV_per_atom": 51, "magnetic_order": "none"}, "notes_on_the_results": {"notes": ["Part of La 5d lies far down, among the s bands, which pull its lower mark down to −8.0 eV, so that isn't given as a value.", "Part of Ga 4p lies far down, among the s bands, which pull its lower mark down to −7.9 eV, so that isn't given as a value.", "Within 1.5 eV of the Fermi level the density of states, per eV and atom and averaged over about 0.1 eV, is highest (0.86) at +0.35 eV. It stays above half of that from −0.47 to +0.78 eV. Within 1.5 eV of the Fermi level it is lowest (0.25) at the upper end of that range."]}, "run_times": {"this_property": ["Our DFT code, r²SCAN single point with density of states (10 atoms, 324 k-points, 1,792-point k-mesh for the density of states): 19 s on 16 vCPUs (AMD EPYC)."]}}